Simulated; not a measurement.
{"step": "C2* → 2 C*", "face": "IrSi(011)", "about": "Part of a network of reactions for the thermal atomic layer deposition of IrSi on itself. The slab was cut from the crystal at rev-vdW-DF2's lattice (a = 5.556, b = 3.295, c = 6.265 Å), and is 7.4 Å thick, with its lowest 50% of atoms held and Si outermost. In rev-vdW-DF2 it had the lowest surface energy, by only 1 to 3%, of 38 endings of 9 low-index faces that aren't polar, each in its smallest cell, at chemical potentials midway between those of the film's equilibria with its two neighbouring solids. In rev-vdW-DF2's tests of this slab with Cl, CO and an adatom, a finer k-mesh than the energies' moved an energy of adsorption by up to 0.03 eV (1.6%), and more held layers by 0.07 eV (4.1%), where the percentages are of those energies' mean size.", "method": "Plane-wave PAW DFT in our DFT code. rev-vdW-DF2 made the structures and vibrations, from starts that learned potentials proposed, and r²SCAN+rVV10, optB88-vdW and RPBE are single points on those structures. optB88-vdW is close kin to rev-vdW-DF2, so their agreement shows little, and RPBE has no dispersion, so it binds large fragments too weakly. A star marks what is adsorbed. Each fragment is alone in its cell on a clean face, where a film that grows is crowded and rough. Energies are electronic, with no zero-point energy unless they say so. The slab is Ir48Si48, with its lowest 48 atoms held, in a cell of 1.57 nm² by 22.5 Å, with a dipole correction. Its k-mesh is 2×2 shifted for structures and 2×2 shifted for energies, which are extrapolated from a Gaussian smearing of 0.2 eV. Each energy had a search for lower electronic states. rev-vdW-DF2's also tested for a magnet, and the other methods have spin only where it found one. Wavenumbers are with the slab held still, so by the reduced mass the stretch of a bond to one of its atoms is too low, by up to about half where that atom is much the lighter. Reactants and products are each at their lowest found, and apart, from runs that aren't among those timed here. Atoms count as bonded within 1.22 times the sum of their covalent radii plus 0.1 Å, and hollows of different stacking aren't told apart.", "search": "The learned potential PET-MAD began 18 scans and 40 guesses with the bonds half made, and refined the lowest, which it also tried at 24 other places. Another learned potential climbed from 32 copies of the lowest tops. DFT tried 3 of the lowest paths, and a lower one may exist. Moves between sites and conformers are taken to be faster than the step. One calculator jumped between all these structures, which is the likely cause of any warning on its trajectory's energy.", "known_errors": ["Against 15 barriers of small molecules on Ru, Rh, Ir and NiAl, derived from measurements (three are those of functionals that match molecular beams, one of them RPBE), the mean absolute error was 0.41 eV (46% of the mean size) in rev-vdW-DF2, 0.50 (55%) in r²SCAN+rVV10, 0.35 (39%) in optB88-vdW and 0.16 (18%) in RPBE. On average rev-vdW-DF2 put the 7 from the gas 0.56 eV (77%) too low, the 5 splittings on the surface 0.29 eV (31%) too low and the 3 recombinations 0.28 eV (22%) too high. In rev-vdW-DF2, 29 differences between them of over 0.2 eV (0.87 on average) were 58% off, and 86% had the right sign. So rev-vdW-DF2 missed our pass mark (0.2 eV and 25%, with differences under 50% off and 85% right in sign). RPBE met it. Trends between faces are barely tested. No measured case had a halogen, a precursor or a large ligand, or was on Mo or a silicide.", "No measured case had B, Si, P, a bare cluster or a C–C scission, and the error in an energy of formation grows with each atom.", "A random 162 steps were searched again on PET-MAD alone, about three times as hard and from another seed. In rev-vdW-DF2 its top was over 0.1 eV lower (about 14% of a typical barrier) in 24, and that much higher in 11. Only 10 of the lower ones were converged saddles that lead to the products, and those were at most 0.5 eV lower.", "As a test of the program alone, VASP made r²SCAN+rVV10 single points on the same structures for 1099 steps of smaller fragments without spin. Its barriers differed from our DFT code's by a mean 0.004 eV (0.6% of their mean size), and by at most 0.03."], "outcome": "The top is a saddle that was converged on DFT's forces, with a negative curvature along its mode. DFT relaxations from its two sides gave the structures before and after it. Those could stop at 0.05 eV/Å, so either may be a shelf and no true minimum.", "reaction_energy_eV": {"rev-vdW-DF2": 1.44, "r²SCAN+rVV10": 1.22, "optB88-vdW": 1.66, "RPBE": 1.38, "range": "0.44 eV, 31% of their mean size (0.44 eV without RPBE)", "signs": "agree"}, "in_rev-vdW-DF2": {"apart": {"C2*": "C to 2 Ir; C to 1 Ir and 1 Si", "C*": "C to 2 Ir and 2 Si"}, "along_the_path": {"before": {"eV_against_the_top_on_the_structures_mesh": -1.82, "parting_C1–C2_Å": 1.36, "bonded": "C to 2 Ir and 1 Si (×2)"}, "top": {"eV_against_the_top_on_the_structures_mesh": 0.0, "parting_C1–C2_Å": 2.38, "bonded": "C to 2 Ir (×2)"}, "after": {"eV_against_the_top_on_the_structures_mesh": -0.38, "parting_C1–C2_Å": 3.59, "bonded": "C to 2 Ir (×2)"}}, "at_the_top": {"bonds_to_the_slab_Å": {"C1–Ir(s)": [1.93, 1.94], "C2–Ir(s)": [1.91, 1.96]}, "bader_charge_e": -0.64, "bader_charges_e": {"C1": -0.33, "C2": -0.31}, "work_function_eV": {"clean": 4.95, "with_it": 5.05}, "d_band_centre_of_the_bonded_atoms_when_clean_eV": -2.11, "largest_move_of_a_slab_atom_Å": 0.45, "wavenumbers_cm-1": "304i 226 463 493 627 632", "structure_Å": "C1 0.00 0.00 0.93; C2 -1.18 -2.07 0.87; Ir(s) -0.56 1.29 -0.39; Ir(s) 1.44 -0.52 -0.27; Ir(s) -0.18 -3.03 -0.46; Ir(s) -2.73 -2.07 -0.33"}}, "run_times": ["a search for a fragment's poses with the learned potential PET-MAD (98 atoms): 127 s on 16 vCPUs (Intel Xeon).", "a search for a step's saddles with the learned potential PET-MAD (98 atoms): 905 s on 16 vCPUs (AMD EPYC).", "rev-vdW-DF2 search for a saddle and its ends in our DFT code, with the learned potential PET-MAD choosing the steps, 2 runs (98 atoms): 419 to 4,073 s each on 16 vCPUs (AMD EPYC, Intel Xeon).", "rev-vdW-DF2 relaxation of a slab in our DFT code (96 atoms): 55 s on 16 vCPUs (AMD EPYC).", "rev-vdW-DF2 single point on a slab in our DFT code, with a search for lower electronic states, 3 runs (96 to 98 atoms): 24 to 271 s each on 16 vCPUs (AMD EPYC).", "r²SCAN+rVV10 single point on a slab in our DFT code, with a search for lower electronic states, 2 runs (96 to 98 atoms): 126 to 203 s each on 16 vCPUs (AMD EPYC, Intel Xeon).", "optB88-vdW single point on a slab in our DFT code, with a search for lower electronic states, 2 runs (96 to 98 atoms): 24 to 41 s each on 16 vCPUs (AMD EPYC).", "RPBE single point on a slab in our DFT code, with a search for lower electronic states, 2 runs (96 to 98 atoms): 22 to 48 s each on 16 vCPUs (AMD EPYC, Intel Xeon).", "searches for saddles and their ends with a learned potential, and not DFT (98 atoms): 21 s on one shared H100.", "rev-vdW-DF2 force constants of an adsorbate by finite differences in our DFT code (98 atoms): 241 s on 16 vCPUs (AMD EPYC)."]}